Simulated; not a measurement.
{"series": "Reduction of M(III) with 1 × acetylacetonate, at a net charge of +2, to M(II), with no proton", "what_changes": "the element M", "about": "These values are gathered from the members' own records, and the series may have further members that aren't given here. A pair of members is compared in the methods that have both. The methods disagree on it if two put it in opposite orders, each by more than any stated margin, and it's otherwise too close to tell if one is within that margin. Signs are counted likewise. A percentage is null where the mean size is within the margin. Agreement between methods doesn't show that they're right.", "quantities": [{"quantity": "standard potential against the hydrogen electrode, in V, with 12 outer waters", "methods_and_checks": ["Single points in def2-TZVPD and SMD water, with any CCSD(T) in a local approximation (DLPNO) and near its basis limit, on B3LYP-D4's structures and vibrations of the lowest forms that a learned potential proposed, at 25 °C. Any CCSD(T) has ωB97M-V's outer waters. All methods share their arrangements, which scatter by about 6 kJ/mol a solute, so small differences between members may be chance. Against 76 potentials that were measured, or follow from measured constants, ωB97M-V's values with 12 outer waters were 0.20 V off on average (34% of their mean size), with a mean error of +0.12. The other methods' average misses were: PBE0-D3(BJ) 0.19, r²SCAN-D4 0.31, CCSD(T) 0.08 (on 12). Between like-charged cases that differ only in the ion or the ligand, the 104 changes were off by 35% of their measured mean size, and 96% of the 83 of 0.2 V or more had the right sign. Within one oxidation state, the 46 changes were off by 14% of their measured mean size, and 100% of the 35 of 0.2 V or more had the right sign. The check of ωB97M-V, whose marks were 0.3 V, 50% and 85%, was passed."], "members": [{"member": "Fe", "note": "[Fe(C₅H₇O₂)(H₂O)₄]²⁺ + e⁻ ⇌ [Fe(C₅H₇O₂)(H₂O)₄]⁺.", "ωB97M-V": 0.77, "PBE0-D3(BJ)": 0.62, "r²SCAN-D4": 0.16}, {"member": "Co", "note": "[Co(C₅H₇O₂)(H₂O)₄]²⁺ + e⁻ ⇌ [Co(C₅H₇O₂)(H₂O)₄]⁺.", "ωB97M-V": 1.23, "PBE0-D3(BJ)": 1.46, "r²SCAN-D4": 0.49}, {"member": "Ru", "note": "[Ru(C₅H₇O₂)(H₂O)₄]²⁺ + e⁻ ⇌ [Ru(C₅H₇O₂)(H₂O)₄]⁺. Its record lists a doubt.", "ωB97M-V": 0.06, "PBE0-D3(BJ)": 0.0, "r²SCAN-D4": -0.31}], "agreement": {"margin": 0.05, "all methods": {"on_each_member's_sign": {"agree": 2, "disagree": 1}, "on_each_pair's_order": {"agree": 3, "disagree": 0}}, "PBE0-D3(BJ) against ωB97M-V": {"on_each_member's_sign": {"agree": 2, "disagree": 0, "too_close_to_tell": 1}, "on_each_pair's_order": {"agree": 3, "disagree": 0}, "mean_difference": 0.00667, "mean_absolute_difference_as_percent_of_the_mean_size": 21.4, "mean_absolute_difference_in_changes_between_members_as_percent_of_their_mean_size": 32.5}, "r²SCAN-D4 against ωB97M-V": {"on_each_member's_sign": {"agree": 2, "disagree": 1}, "on_each_pair's_order": {"agree": 3, "disagree": 0}, "mean_difference": -0.573, "mean_absolute_difference_as_percent_of_the_mean_size": 83.5, "mean_absolute_difference_in_changes_between_members_as_percent_of_their_mean_size": 31.6}}}, {"quantity": "standard potential against the hydrogen electrode, in V, with no outer waters", "methods_and_checks": ["Single points in def2-TZVPD and SMD water, with any CCSD(T) in a local approximation (DLPNO) and near its basis limit, on B3LYP-D4's structures and vibrations of the lowest forms that a learned potential proposed, at 25 °C. Each species' form was chosen by ωB97M-V, allowing for outer waters, and so needn't be its lowest without them, or in another method. Against 76 potentials that were measured, or follow from measured constants, ωB97M-V's values with no outer waters were 0.47 V off on average (83% of their mean size), with a mean error of +0.43. The other methods' average misses were: PBE0-D3(BJ) 0.36, r²SCAN-D4 0.27, LC-ωPBE-D3(BJ) 0.44, CCSD(T) 0.29 (on 12). Between like-charged cases that differ only in the ion or the ligand, the 104 changes were off by 29% of their measured mean size, and 99% of the 83 of 0.2 V or more had the right sign. Within one oxidation state, the 46 changes were off by 18% of their measured mean size, and 100% of the 35 of 0.2 V or more had the right sign. The check of ωB97M-V, whose marks were 0.3 V, 50% and 85%, was missed."], "members": [{"member": "Fe", "note": "[Fe(C₅H₇O₂)(H₂O)₄]²⁺ + e⁻ ⇌ [Fe(C₅H₇O₂)(H₂O)₄]⁺.", "ωB97M-V": 1.26, "PBE0-D3(BJ)": 0.94, "r²SCAN-D4": 0.5, "LC-ωPBE-D3(BJ)": 1.23}, {"member": "Co", "note": "[Co(C₅H₇O₂)(H₂O)₄]²⁺ + e⁻ ⇌ [Co(C₅H₇O₂)(H₂O)₄]⁺.", "ωB97M-V": 1.92, "PBE0-D3(BJ)": 1.88, "r²SCAN-D4": 0.98, "LC-ωPBE-D3(BJ)": 1.73}, {"member": "Ru", "note": "[Ru(C₅H₇O₂)(H₂O)₄]²⁺ + e⁻ ⇌ [Ru(C₅H₇O₂)(H₂O)₄]⁺. Its record lists a doubt.", "ωB97M-V": 0.5, "PBE0-D3(BJ)": 0.19, "r²SCAN-D4": -0.04, "LC-ωPBE-D3(BJ)": 0.21}], "agreement": {"margin": 0.05, "all methods": {"on_each_member's_sign": {"agree": 2, "disagree": 0, "too_close_to_tell": 1}, "on_each_pair's_order": {"agree": 3, "disagree": 0}}, "PBE0-D3(BJ) against ωB97M-V": {"on_each_member's_sign": {"agree": 3, "disagree": 0}, "on_each_pair's_order": {"agree": 3, "disagree": 0}, "mean_difference": -0.223, "mean_absolute_difference_as_percent_of_the_mean_size": 18.2, "mean_absolute_difference_in_changes_between_members_as_percent_of_their_mean_size": 19.7}, "r²SCAN-D4 against ωB97M-V": {"on_each_member's_sign": {"agree": 2, "disagree": 0, "too_close_to_tell": 1}, "on_each_pair's_order": {"agree": 3, "disagree": 0}, "mean_difference": -0.747, "mean_absolute_difference_as_percent_of_the_mean_size": 60.9, "mean_absolute_difference_in_changes_between_members_as_percent_of_their_mean_size": 28.2}, "LC-ωPBE-D3(BJ) against ωB97M-V": {"on_each_member's_sign": {"agree": 3, "disagree": 0}, "on_each_pair's_order": {"agree": 3, "disagree": 0}, "mean_difference": -0.17, "mean_absolute_difference_as_percent_of_the_mean_size": 13.9, "mean_absolute_difference_in_changes_between_members_as_percent_of_their_mean_size": 18.3}}}]}